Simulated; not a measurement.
{"formula": "La3Sn", "space_group": "Pm-3m", "property": "optical response and colour of a metal", "method": {"name": "r²SCAN", "program": "dft", "known_error": "In our tests on 21 metals, its reflectance near 633 nm missed the measured one by 4 percentage points in the median, but by 19 to 28 in copper, TiN and AuAl₂, and in an earlier test by 38 in VN."}, "notes": ["The spectrum is that of independent particles, without local fields or spin–orbit coupling. The free electrons' damping isn't calculated, but taken as 0.1 eV. The transitions between bands are smeared by 0.1 eV, and their lifetimes, which would smooth peaks and dips, are left out.", "A reflectance is a flat surface's at normal incidence, and the colour is that of its mirror reflection in daylight. They and ε are means over polarisations. The film is free-standing and has that mean ε, and the sunlight is AM1.5G. The sphere is far smaller than the wavelength, and a value for a range is a mean over photon energy. The dip is the lowest clear local minimum from 390 to 750 nm, and its place is only rough.", "These are the figures of the magnetic order that is given, and can change much with that order. The plasma energy and colour can be far off if the moments are false. r²SCAN misplaces the f levels of La, so the transitions from or to them are unreliable.", "The lowest plasmon is taken as the first energy at which ε₁ rises through zero with an ε₂ under 2, or under 5 if that zero is sharp. The strongest peak of energy loss can lie far higher. Over 8 eV ε₁ often grazes zero, so the plasmon can be many eV wide, and another zero could have counted. Its energy hasn't been tested against measurement."], "caution": "The crystal's structure or ground state is in some doubt; see the notes after the results.", "structure": {"cell": {"a": 5.047}, "sites": [["La", "3c", 0, 0.5, 0.5], ["Sn", "1a", 0, 0, 0]], "relaxed_in": "r²SCAN", "starting_structure": "a calculated one from the Materials Project"}, "values": {"unscreened_plasma_energy_of_free_electrons_eV": 4.12, "lowest_plasmon_eV": 9.91, "interband_onset_eV": null, "reflectance_percent": {"450 nm": 52, "550 nm": 59, "633 nm": 62, "650 nm": 62}, "permittivity_at_633_nm": {"ε1": -7.9, "ε2": 20}, "dip_in_reflectance": {"wavelength_nm": 470, "reflectance_percent": 50}, "interband_ε2": {"0.5 eV": 59, "0.75 eV": 49, "1 eV": 44, "1.25 eV": 34, "1.5 eV": 23, "2 eV": 19, "3 eV": 12, "5 eV": 6.5}, "plasmonic_quality_−ε1/ε2_at_633_nm": 0.38, "colour_CIELAB": {"L*": 81, "a*": 1, "b*": 6, "C*": 6}, "sunlight_absorbed_by_an_opaque_piece_percent": 37, "daylight_through_a_10_nm_film_percent": 27, "absorption_of_a_small_sphere_in_water_um2_per_um3": {"400 to 700 nm": 18, "700 to 1350 nm": 4.9}, "mean_interband_ε2_from_800_to_2500_nm": 41}, "ground_state": {"method": "r²SCAN", "program": "dft", "energy_above_hull_meV_per_atom": 0, "magnetic_order": "ferromagnetic", "kind_of_order_is_decided_in_this_method": false}, "notes_on_the_results": {"notes": ["With the transitions between bands, the lowest plasmon lies at 9.91 eV, where the mean ε₁ rises through zero and ε₂, with the free electrons' part, is 0.57.", "Up to 8 eV, the mean ε₂ of the transitions between bands has a local peak of 11 at 4.6 eV. It is already over 1 at 0.3 eV, the lowest energy that is looked at, so no onset is given. A clear window, in which it stays under 1 just above the plasmon, is looked for only where the plasmon lies under 5 eV.", "Between 0.5 and 5 eV, a small sphere of it in water absorbs with its most prominent peak at 4.08 eV, where its cross-section for each volume is 56 μm² per μm³ and ε is −2.2 + 7.6i. By 5 eV that cross-section has risen further, to 83. The sphere's plasmon needs ε₁ near −3.5 and a small ε₂.", "The remaining notes are on the crystal's structure and ground state.", "Learned potentials relaxed some other structures of this formula and put them higher, and DFT didn't calculate them, so one may still be lower.", "The magnetic order is undecided, since the lowest states are too close to rank with confidence. DFT often gives a metal weak moments that the real one lacks, so this one's may not be real."]}, "run_times": {"this_property": ["r²SCAN single point with independent-particle optics (4 atoms, 13×13×13 k-mesh, 71 empty bands, spin-polarised): 3.6 min on 4 vCPUs (AMD EPYC)."]}}